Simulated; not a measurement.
{"formula": "Ca3Ga3Al2", "space_group": "Cmcm", "property": "optical response and colour of a metal", "method": {"name": "r²SCAN", "program": "dft", "known_error": "In our tests on 21 metals, its reflectance near 633 nm missed the measured one by 4 percentage points in the median, but by 19 to 28 in copper, TiN and AuAl₂, and in an earlier test by 38 in VN."}, "notes": ["The spectrum is that of independent particles, without local fields or spin–orbit coupling. The free electrons' damping isn't calculated, but taken as 0.1 eV. The transitions between bands are smeared by 0.1 eV, and their lifetimes, which would smooth peaks and dips, are left out.", "A reflectance is a flat surface's at normal incidence, and the colour is that of its mirror reflection in daylight. They and ε are means over polarisations. The film is free-standing and has that mean ε, and the sunlight is AM1.5G. The sphere is far smaller than the wavelength, and a value for a range is a mean over photon energy.", "The lowest plasmon is taken as the first energy at which ε₁ rises through zero with an ε₂ under 2, or under 5 if that zero is sharp. The strongest peak of energy loss can lie far higher. Over 8 eV ε₁ often grazes zero, so the plasmon can be many eV wide, and another zero could have counted. Its energy hasn't been tested against measurement."], "structure": {"cell": {"a": 4.449, "b": 10.969, "c": 14.854}, "sites": [["Ca", "4c", 0, 0.1295, 0.25], ["Ca", "8f", 0, 0.4159, 0.1115], ["Ga", "4c", 0, 0.8313, 0.25], ["Ga", "8f", 0, 0.1102, 0.036], ["Al", "8f", 0, 0.2884, 0.5932]], "relaxed_in": "r²SCAN", "starting_structure": "a calculated one from the Alexandria database"}, "values": {"unscreened_plasma_energy_of_free_electrons_eV": 2.8, "least_unscreened_plasma_energy_over_polarisations_eV": 1.95, "polarisation_of_plasmon_and_onset": "along a", "lowest_plasmon_eV": 12.85, "interband_onset_eV": null, "reflectance_percent": {"450 nm": 58, "550 nm": 57, "633 nm": 58, "650 nm": 58}, "permittivity_at_633_nm": {"ε1": -0.45, "ε2": 26}, "interband_ε2": {"0.5 eV": 33, "0.75 eV": 24, "1 eV": 26, "1.25 eV": 28, "1.5 eV": 29, "2 eV": 25, "3 eV": 15, "5 eV": 4.9}, "plasmonic_quality_−ε1/ε2_at_633_nm": 0.02, "colour_CIELAB": {"L*": 80, "a*": 1, "b*": 0, "C*": 1}, "sunlight_absorbed_by_an_opaque_piece_percent": 43, "daylight_through_a_10_nm_film_percent": 20, "width_of_hyperbolic_range_eV": 0.0, "absorption_of_a_small_sphere_in_water_um2_per_um3": {"400 to 700 nm": 13, "700 to 1350 nm": 4.5}, "mean_interband_ε2_from_800_to_2500_nm": 27}, "ground_state": {"method": "r²SCAN", "program": "dft", "energy_above_hull_meV_per_atom": 0, "magnetic_order": "none"}, "notes_on_the_results": {"notes": ["The free electrons' plasma energy is 2.80 eV (3.7 along a, 2.0 along b and 2.5 along c). The plasmon is given for light polarised along a, where the crystal conducts best. That polarisation's ε₁ first rises through zero at 1.20 eV, but with an ε₂ of 18 that is too damped to count as a plasmon. The lowest zero that is sharp, or has little loss, is the plasmon at 12.85 eV.", "Up to 8 eV, the mean ε₂ of the transitions between bands has a local peak of 31 at 1.6 eV. For light polarised along a, the ε₂ of the transitions between bands is already over 1 at 0.3 eV, the lowest energy that is looked at, so no onset is given. A clear window, in which it stays under 1 just above the plasmon, is looked for only where the plasmon lies under 5 eV.", "At 633 nm, by axis, ε is 8.1 + 20i along a, −5.1 + 32i along b and −4.4 + 25i along c. Depending on the polarisation, it reflects 49% along a, 64% along b and 61% along c, a contrast of 14 points by the unrounded values.", "The absorption of a small sphere of it in water has no strong, clear peak between 0.5 and 5 eV, but rises to 107 μm² per μm³ by 5 eV. The sphere's plasmon needs ε₁ near −3.5 and a small ε₂.", "From 0.3 eV, the lowest energy that is looked at, to 1.20 eV, ε₁ is negative for one polarisation and positive for another, and that is the widest of several such stretches. But to count as hyperbolic it has to be larger in size than ε₂ in both, and no such range is 0.05 eV wide. Within that stretch it comes nearest at 0.56 eV, where ε is −32 + 41i along a, 21 + 33i along b and 7.1 + 26i along c."]}, "run_times": {"this_property": ["r²SCAN single point with independent-particle optics (16 atoms, 160 k-points, 40-point k-mesh for the optics, 208 bands, k·p interpolation between the k-points): 74 s on 4 vCPUs (AMD EPYC)."]}}